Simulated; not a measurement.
{"formula": "TaMo4Si3", "space_group": "I4/mcm", "property": "Bader charges", "method": {"name": "r²SCAN, with Bader's analysis of the density", "program": "our DFT code", "known_error": "In our tests on over 100 crystals, our DFT code's and VASP's mean charges of an element differed by 0.01 e in the median, and by about 0.3 e at most, in perchlorates, where our DFT code's match a calculation with all the electrons."}, "notes": ["Sites are numbered by element in the order of the structure's list, and are given only where an element's atoms differ by 0.05 e or more.", "A Bader charge is not an oxidation state: in a salt it's usually smaller, and in an alloy it also counts how the atoms share the space.", "Our own script averages the atoms' charges, and gives any maximum of the density on a bond between two like atoms of a non-metal or metalloid to those atoms.", "Electrons between the atoms, as in an electride, count as an atom's unless the density has a maximum there.", "The values leave out spin–orbit coupling."], "values": {"mean_charges_e": {"Ta": 0.72, "Mo": 0.28, "Si": -0.62}, "charges_of_unlike_sites_e": {"Si1": -0.55, "Si2": -0.66}, "mean_basin_volumes_Å3": {"Ta": 13.8, "Mo": 14.9, "Si": 14.3}}, "structure": {"cell": {"a": 9.668, "c": 4.982}, "sites": [["Ta", "4b", 0, 0.5, 0.25], ["Mo", "16k", 0.072, 0.2235, 0], ["Si", "4a", 0, 0, 0.25], ["Si", "8h", 0.172, 0.672, 0]], "relaxed_in": "r²SCAN", "starting_structure": "a calculated one, made by putting other elements into a structure from the Materials Project or the Crystallography Open Database and relaxing it with the learned potential PET-OMat"}, "ground_state": {"method": "r²SCAN", "program": "our DFT code", "energy_above_hull_meV_per_atom": 57, "magnetic_order": "none"}, "run_times": {"this_property": ["Our DFT code, r²SCAN single point with Bader charges (16 atoms, 375 k-points): 50 s on 4 vCPUs (AMD EPYC)."]}}